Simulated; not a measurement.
{"material": "amorphous SiO₂/largely crystalline HfO₂ with an oxide layer of 75% Ge and 25% Dy", "family": "dipole layers between amorphous silica and largely crystalline hafnia", "design": {"dopant": "Dy", "codopant": "Ge", "share": 75}, "added_cations_1e14_per_cm2": {"Dy": 1.81, "Ge": 5.44}, "method": "Learned potentials made this structure. NEP89 quenched the two films, and PET-MAD relaxed them, and then, with every mass set to 25 u, melted the middle of the stack at 5000 K, held it at 3200 K for 4.5 ps, cooled it to 1400 K in 9 ps and then to 100 K, and relaxed it. r²SCAN in our DFT code at 500 eV (PAW, Γ point, dipole correction) then relaxed it for up to 12 steps, towards 0.12 eV/Å. Atoms tagged 0 stayed where the potentials put them, and those tagged 2 moved as one body. The undoped stacks' and crystalline oxides' values were calculated beforehand in our DFT code, with the same PAW files. A threshold shift is the vacuum step of a blank, which is the same stack with a layer of HfO₂, less this stack's. The learned potential is poor for open 4f shells, so it melted Y in place of Dy, and only the DFT relaxation tells the two apart. There Dy is trivalent, with its 4f electrons held in the core, so their levels are left out of the gap.", "check_against_measurements": "This method missed its check: for six elements, differences between mean shifts were 0.32 V off, where 0.25 was allowed and predicting no change gives 0.44. That supports a large change's direction, and not its size. The other quantities are unchecked. Measured with Dy alone, in other stacks: about −0.25 V from a 1 nm cap, of which an unknown share reached the interface (Van Elshocht et al., Journal of Vacuum Science and Technology B 27, 209, 2009). No measured shift was compared for Ge.", "limits": "There is no silicon channel, gate metal or fixed charge, and the layer was put at the interface by hand. The potentials have no explicit long-range electrostatics. PET-MAD's energies favour large dipoles more than r²SCAN's do, so it probably exaggerates differences between layers. The slab's free faces can set its gap. The melt's height is fixed by an assumed volume for each oxide, which the added thickness mostly repeats.", "note": "This is one small glass. Its step scatters from glass to glass by 0.6 to 1.2 V, depending on the layer, so only the mean of many is a prediction. A state's shares are as our DFT code divides it among the atoms, and another division would give other shares.", "caution": "Some of these results are doubtful; see the notes after them.", "zero_of_the_shifts": "The blank only adds HfO₂ to HfO₂, which should shift nothing, yet its vacuum step lies 0.26 ± 0.05 V from that of the stack with no layer, for an unknown cause. So the zero of these shifts is unsure by about that much, and those from the blank were mostly more negative than the measured ones. This layer's mean shift is negative from the blank and positive from the stack with no layer, so the calculation doesn't show which way it moves a threshold.", "threshold_shift_of_all_cells_V": {"mean": -0.14, "standard_error": 0.072, "cells": 127, "mean_from_the_stack_with_no_layer": 0.128}, "r2SCAN": {"vacuum_step_hafnia_less_silica_eV": -1.89, "slab_gap_eV": 4.001, "highest_filled_state_shares": {"Si": 0.02, "O": 0.95, "Hf": 0.01, "Ge": 0.01, "Dy": 0.01}, "lowest_empty_state_shares": {"Si": 0.0, "O": 0.41, "Hf": 0.58, "Ge": 0.01, "Dy": 0.0}, "threshold_shift_V": -0.252, "largest_force_left_eV_per_angstrom": 0.473, "dopants": {"Dy": {"effective_coordination_number": 5.17, "oxygen_bond_angstrom": 2.245, "share_of_its_oxygens_on_Si": 0.5, "share_of_its_oxygens_on_Hf": 0.3}, "Ge": {"effective_coordination_number": 4.31, "oxygen_bond_angstrom": 1.79, "share_of_its_oxygens_on_Si": 0.33, "share_of_its_oxygens_on_Hf": 0.58}}, "Si_O_Si_bridges": 41, "oxygens_on_one_Si": 15, "O_O_bonds": 0}, "structure_from_the_learned_potentials": {"cell_angstrom": [10.5, 10.5, 29.0], "elements": "Si Si O O O Si O Si Si O O Si O O Si O O O O O O Si O O Si Si Si Si O O O Si O O O O Si O Si O O O O O Si O O O Si O O Si O Si O O Si O O O Si O Si O O O O O Si O Si O Hf O Hf O O O O O O O O O Hf Hf Hf Hf O O O O O O O Hf Hf Hf O O O O O Hf Hf O O O O Hf O Hf O O O Hf O Hf Hf O Hf O O Hf O O O O Hf Hf Hf O Hf O O O O O Hf O Hf O O O O Ge O Ge Dy O O Dy O O O O O O O O Ge O O Ge Ge Ge O", "tags": "11010011101110000100101101000010011000100000001101111100010111110011101111111111112121212122211211222122222122221212212212121221212111212111122211111111111111111111111", "positions_angstrom": [[0.895, 7.74, 16.534], [5.822, 7.572, 9.588], [6.332, 1.3, 5.25], [5.159, 2.183, 11.132], [5.314, 8.679, 8.457], [4.929, 1.329, 6.103], [3.224, 0.92, 12.273], [7.927, 3.706, 10.619], [4.372, 8.691, 14.789], [9.841, 3.925, 6.977], [6.535, 4.42, 11.198], [10.408, 10.354, 11.879], [1.426, 3.361, 11.487], [1.359, 10.039, 5.496], [8.41, 9.022, 7.444], [3.289, 8.158, 5.677], [5.456, 6.79, 6.473], [9.173, 4.417, 11.426], [3.045, 9.826, 7.689], [9.927, 9.384, 7.015], [4.558, 6.676, 10.08], [8.284, 3.799, 7.438], [2.803, 1.906, 9.864], [9.447, 0.76, 12.801], [10.483, 0.13, 6.142], [9.116, 4.192, 13.035], [7.74, 1.018, 6.024], [6.879, 6.454, 7.168], [4.402, 2.863, 6.184], [0.426, 1.409, 7.012], [0.473, 0.909, 10.727], [3.821, 6.833, 6.456], [3.861, 0.31, 5.413], [5.624, 3.513, 13.514], [8.243, 2.883, 13.5], [8.003, 7.577, 6.839], [0.567, 2.962, 7.403], [3.082, 6.84, 7.934], [1.269, 2.242, 10.284], [7.867, 2.301, 7.011], [8.279, 9.181, 9.036], [9.19, 0.723, 5.27], [6.716, 6.516, 8.787], [3.444, 5.372, 5.829], [4.472, 10.071, 8.463], [1.948, 3.514, 6.829], [7.064, 0.784, 14.028], [4.377, 10.406, 10.032], [2.856, 9.693, 6.059], [0.028, 4.04, 13.849], [7.868, 2.193, 11.144], [3.48, 5.84, 9.152], [6.819, 8.059, 10.841], [7.926, 1.256, 12.579], [8.104, 3.951, 9.03], [0.556, 2.949, 9.021], [3.469, 4.04, 6.779], [10.49, 7.216, 17.85], [7.447, 10.14, 6.806], [8.29, 5.433, 13.697], [5.315, 3.588, 11.895], [1.084, 9.841, 12.803], [2.352, 4.688, 11.619], [1.973, 5.536, 12.96], [3.98, 4.497, 8.284], [5.157, 0.792, 7.637], [2.28, 5.498, 10.198], [9.522, 9.132, 11.218], [3.886, 1.203, 10.868], [7.414, 4.981, 6.743], [7.995, 9.303, 10.654], [7.949, 8.558, 14.314], [7.597, 6.48, 19.574], [0.582, 4.814, 18.248], [7.635, 1.274, 19.69], [3.796, 4.935, 15.003], [9.41, 2.539, 20.077], [9.246, 5.255, 19.852], [5.836, 5.225, 19.731], [9.389, 3.465, 16.299], [2.323, 2.598, 20.087], [9.159, 0.088, 19.302], [2.381, 9.526, 23.742], [5.837, 7.836, 20.058], [2.379, 2.842, 22.216], [2.302, 3.723, 18.395], [5.878, 8.091, 22.222], [9.364, 9.03, 17.939], [4.129, 6.688, 21.736], [5.836, 2.531, 20.091], [9.381, 9.523, 23.746], [7.629, 9.21, 21.929], [2.378, 1.466, 23.689], [4.003, 9.88, 18.296], [7.559, 2.49, 18.147], [4.131, 0.177, 23.314], [2.202, 0.566, 13.927], [9.34, 3.764, 18.38], [2.38, 6.717, 23.691], [0.63, 9.21, 21.926], [0.632, 6.689, 21.735], [7.727, 10.059, 16.842], [0.629, 3.96, 21.923], [5.879, 2.843, 22.216], [7.63, 0.176, 23.315], [2.377, 4.275, 23.743], [7.628, 6.69, 21.736], [2.5, 5.317, 19.698], [4.128, 1.439, 21.732], [7.63, 5.426, 23.315], [0.632, 1.438, 21.73], [9.38, 2.842, 22.216], [0.693, 2.341, 18.094], [5.881, 4.271, 23.745], [6.083, 0.064, 19.331], [4.129, 5.426, 23.317], [7.631, 1.438, 21.732], [5.958, 9.064, 17.932], [0.63, 5.426, 23.314], [9.38, 6.713, 23.689], [0.603, 1.084, 19.628], [4.13, 3.96, 21.928], [9.409, 7.807, 20.051], [9.38, 8.092, 22.22], [2.436, 7.859, 19.948], [4.133, 9.213, 21.925], [9.38, 1.462, 23.685], [2.428, 0.095, 20.006], [2.381, 8.093, 22.219], [4.179, 1.082, 19.624], [0.63, 0.177, 23.312], [7.636, 7.888, 18.132], [4.232, 6.45, 19.549], [4.141, 5.036, 17.666], [5.879, 9.52, 23.75], [5.59, 9.322, 15.816], [9.38, 4.273, 23.743], [10.37, 8.928, 16.168], [5.847, 3.683, 18.331], [3.384, 2.058, 14.789], [0.5, 6.332, 19.627], [5.881, 1.46, 23.683], [7.63, 3.96, 21.926], [5.877, 6.712, 23.691], [0.679, 1.418, 14.98], [2.021, 5.325, 14.701], [1.646, 3.998, 15.875], [0.263, 3.019, 15.308], [7.51, 4.255, 15.414], [6.223, 6.075, 15.421], [7.593, 4.957, 17.864], [6.842, 7.141, 13.304], [7.328, 10.431, 11.581], [4.068, 2.482, 18.199], [0.755, 9.848, 18.5], [3.926, 4.37, 11.783], [2.288, 8.096, 17.288], [1.111, 6.644, 15.362], [5.704, 3.308, 16.2], [3.152, 9.702, 14.877], [7.256, 9.908, 15.102], [3.763, 7.314, 15.392], [5.116, 8.364, 13.43], [2.396, 9.192, 18.719], [4.704, 6.172, 16.302], [4.526, 3.263, 14.892], [4.951, 7.3, 17.758]]}, "structure_after_r2SCAN": {"cell_angstrom": [10.5, 10.5, 29.0], "elements": "Si Si O O O Si O Si Si O O Si O O Si O O O O O O Si O O Si Si Si Si O O O Si O O O O Si O Si O O O O O Si O O O Si O O Si O Si O O Si O O O Si O Si O O O O O Si O Si O Hf O Hf O O O O O O O O O Hf Hf Hf Hf O O O O O O O Hf Hf Hf O O O O O Hf Hf O O O O Hf O Hf O O O Hf O Hf Hf O Hf O O Hf O O O O Hf Hf Hf O Hf O O O O O Hf O Hf O O O O Ge O Ge Dy O O Dy O O O O O O O O Ge O O Ge Ge Ge O", "tags": "11010011101110000100101101000010011000100000001101111100010111110011101111111111112121212122211211222122222122221212212212121221212111212111122211111111111111111111111", "positions_angstrom": [[0.603, 7.694, 16.159], [5.785, 7.554, 9.569], [6.332, 1.3, 5.25], [5.119, 2.241, 10.95], [5.314, 8.679, 8.457], [4.929, 1.329, 6.103], [3.178, 0.94, 12.149], [7.936, 3.76, 10.608], [4.251, 8.752, 14.433], [9.841, 3.925, 6.977], [6.528, 4.486, 11.157], [10.376, 10.271, 11.761], [1.439, 3.246, 11.422], [1.359, 10.039, 5.496], [8.41, 9.022, 7.444], [3.289, 8.158, 5.677], [5.456, 6.79, 6.473], [9.21, 4.429, 11.402], [3.045, 9.826, 7.689], [9.927, 9.384, 7.015], [4.532, 6.649, 10.069], [8.284, 3.799, 7.438], [2.782, 1.824, 9.72], [9.445, 0.74, 12.659], [10.483, 0.13, 6.142], [9.204, 4.225, 13.021], [7.74, 1.018, 6.024], [6.879, 6.454, 7.168], [4.402, 2.863, 6.184], [0.426, 1.409, 7.012], [0.451, 0.805, 10.595], [3.821, 6.833, 6.456], [3.861, 0.31, 5.413], [5.528, 3.48, 13.36], [8.317, 2.9, 13.404], [8.003, 7.577, 6.839], [0.567, 2.962, 7.403], [3.082, 6.84, 7.934], [1.267, 2.147, 10.208], [7.867, 2.301, 7.011], [8.279, 9.181, 9.036], [9.19, 0.723, 5.27], [6.716, 6.516, 8.787], [3.444, 5.372, 5.829], [4.472, 10.071, 8.463], [1.948, 3.514, 6.829], [7.011, 0.865, 13.841], [4.406, 10.377, 10.031], [2.856, 9.693, 6.059], [0.11, 4.011, 13.894], [7.816, 2.24, 11.083], [3.459, 5.827, 9.124], [6.788, 8.034, 10.818], [7.932, 1.262, 12.439], [8.104, 3.951, 9.03], [0.556, 2.949, 9.021], [3.469, 4.04, 6.779], [10.209, 7.185, 17.486], [7.447, 10.14, 6.806], [8.308, 5.433, 13.647], [5.258, 3.628, 11.735], [1.064, 9.743, 12.655], [2.261, 4.651, 11.46], [1.762, 5.554, 12.688], [3.98, 4.497, 8.284], [5.157, 0.792, 7.637], [2.19, 5.45, 10.05], [9.46, 9.032, 11.208], [3.874, 1.207, 10.767], [7.414, 4.981, 6.743], [7.959, 9.26, 10.623], [7.803, 8.569, 14.051], [7.258, 6.534, 19.181], [0.24, 4.742, 18.056], [7.359, 1.304, 19.269], [3.453, 4.984, 14.674], [9.12, 2.594, 19.658], [8.894, 5.36, 19.542], [5.487, 5.295, 19.395], [9.147, 3.522, 16.064], [1.919, 2.659, 19.665], [8.906, 0.146, 18.938], [2.064, 9.586, 23.322], [5.53, 7.925, 19.631], [2.062, 2.901, 21.797], [2.06, 3.833, 17.997], [5.562, 8.15, 21.802], [9.118, 9.048, 17.585], [3.812, 6.747, 21.316], [5.544, 2.566, 19.704], [9.064, 9.582, 23.327], [7.312, 9.269, 21.51], [2.062, 1.525, 23.269], [3.732, 9.884, 17.908], [7.234, 2.557, 17.758], [3.814, 0.236, 22.894], [2.04, 0.593, 13.741], [8.919, 3.896, 18.081], [2.063, 6.776, 23.272], [0.312, 9.269, 21.507], [0.315, 6.748, 21.316], [7.554, 10.146, 16.56], [0.312, 4.019, 21.504], [5.562, 2.902, 21.797], [7.314, 0.235, 22.895], [2.06, 4.334, 23.323], [7.311, 6.749, 21.316], [2.219, 5.409, 19.305], [3.811, 1.498, 21.313], [7.313, 5.485, 22.896], [0.315, 1.497, 21.311], [9.063, 2.901, 21.796], [0.466, 2.29, 17.514], [5.564, 4.33, 23.326], [5.797, 0.116, 18.942], [3.812, 5.485, 22.898], [7.314, 1.497, 21.312], [5.706, 9.075, 17.583], [0.313, 5.485, 22.894], [9.063, 6.772, 23.27], [0.337, 1.149, 19.188], [3.813, 4.02, 21.509], [9.113, 7.893, 19.64], [9.063, 8.151, 21.801], [2.128, 7.93, 19.555], [3.816, 9.272, 21.505], [9.063, 1.521, 23.265], [2.136, 0.15, 19.584], [2.064, 8.152, 21.8], [3.902, 1.088, 19.225], [0.314, 0.236, 22.893], [7.37, 7.913, 17.725], [3.919, 6.535, 19.12], [3.845, 5.092, 17.31], [5.562, 9.579, 23.331], [5.48, 9.324, 15.486], [9.063, 4.332, 23.324], [10.088, 8.889, 15.806], [5.515, 3.745, 17.998], [3.013, 2.273, 14.446], [0.2, 6.363, 19.261], [5.564, 1.52, 23.264], [7.313, 4.02, 21.507], [5.56, 6.771, 23.272], [0.498, 1.315, 14.874], [1.555, 5.13, 14.397], [1.51, 3.994, 15.885], [0.186, 2.809, 15.592], [7.25, 4.082, 15.074], [5.944, 5.971, 15.026], [7.24, 5.038, 17.561], [6.739, 7.077, 13.102], [7.317, 10.462, 11.45], [3.76, 2.519, 17.865], [0.486, 9.908, 18.071], [3.856, 4.394, 11.663], [1.997, 8.074, 16.91], [0.821, 6.548, 15.064], [5.376, 3.311, 15.94], [3.149, 9.878, 14.687], [7.132, 9.924, 14.829], [3.55, 7.418, 15.001], [5.042, 8.392, 13.114], [2.109, 9.226, 18.286], [4.404, 6.19, 15.866], [4.245, 3.372, 14.611], [4.715, 7.309, 17.335]]}, "notes_on_the_results": {"known_limit": "Where our DFT code holds a lanthanide's 4f shell in the core, it uses pslibrary's PAW files with an added f projector. That projector was set by agreement with VASP, so a repeat in VASP isn't wholly independent. "}, "run_times": ["melt and quench of 2 cells with the learned potential PET-MAD, 64 runs (167 atoms): 2,056 to 4,812 s each on 4 vCPUs (AMD EPYC, Intel Xeon).", "r²SCAN relaxation in our DFT code, 127 runs (167 atoms): 103 to 2,742 s each on 16 vCPUs (AMD EPYC, Intel Xeon).", "HSE06 single point in our DFT code, 4 runs (167 atoms): 572 to 2,752 s each on 16 vCPUs (AMD EPYC, Intel Xeon)."]}